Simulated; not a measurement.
{"formula": "Mn(SO4)2", "space_group": "R3", "property": "magnetic ground state among collinear orders", "method": {"name": "r²SCAN+U (U = 1.7 eV on Mn)", "program": "dft", "known_error": "On oxides and halides with a U in our tests, it told rightly whether a magnet has a net moment or is an antiferromagnet in 158 of 184, missed measured ordered moments by 0.3 μB on average, and gave an order to 10 of 11 that really have none. Its competing phases and elements may have used any of our builds. Put on one zero, their energies agreed within 0.13 meV per atom in nine of ten, but about one magnetic run in fifty ended in another state."}, "notes": ["The moments are spins alone, and a site's is that within a sphere whose radius is about 0.4 of its atom's shortest bond.", "A label such as Mn1 counts that element's sites, in the structure's order.", "In our tests on oxides, the gap in r²SCAN with a U missed measured ones by 0.5 eV on average, and was about as often too wide as too narrow."], "caution": "Some of these results are doubtful; see the notes after them.", "structure": {"cell": {"a": 7.958, "c": 22.226}, "sites": [["Mn", "3a", 0, 0, 0], ["Mn", "3a", 0, 0, 0.2018], ["Mn", "3a", 0, 0, 0.4939], ["S", "9b", 0.0082, 0.2835, 0.0993], ["S", "9b", 0.0439, 0.6706, 0.2646], ["O", "9b", 0.0693, 0.2179, 0.1543], ["O", "9b", 0.0424, 0.8228, 0.5403], ["O", "9b", 0.0321, 0.1997, 0.4362], ["O", "9b", 0.0905, 0.229, 0.0459], ["O", "9b", 0.0765, 0.5258, 0.4284], ["O", "9b", 0.1731, 0.7335, 0.9143], ["O", "9b", 0.1913, 0.7755, 0.3075], ["O", "9b", 0.1951, 0.7508, 0.616]], "relaxed_in": "r²SCAN+U (U = 1.7 eV on Mn)", "starting_structure": "a calculated one from the Materials Project"}, "values": {"magnetic_order": "ferromagnetic", "kind_of_order_is_decided_in_this_method": true, "net_moment_μB_per_formula_unit": 3.0, "magnetisation_T": 0.26, "site_moments_μB": {"Mn1": 2.69, "Mn2": 2.58, "Mn3": 2.86, "O3": -0.06}, "list_of_orders": [{"order": "parallel spins", "energy_meV_per_magnetic_atom": 0}, {"order": "spins opposed in all of the Mn1–Mn2 pairs at 4.48 Å, all of the Mn2–Mn3 pairs at 4.68 Å and all of the Mn1–Mn2 pairs at 5.45 Å", "energy_meV_per_magnetic_atom": 3.5}, {"order": "spins opposed in all of the Mn1–Mn2 pairs at 4.48 Å, none of the Mn2–Mn3 pairs at 4.68 Å and none of the Mn1–Mn2 pairs at 5.45 Å", "energy_meV_per_magnetic_atom": 3.6}]}, "ground_state": {"method": "r²SCAN+U", "program": "dft", "energy_above_hull_meV_per_atom": 47}, "notes_on_the_results": {"notes": ["By their coarse meshes of k-points, the list's energies can be several meV off.", "The crystal's relaxation moved far from the starting structure.", "This is the lowest state found from 17 collinear starts. The list's distances and energies, per Mn, are from rougher runs with fewer k-points, on the structure relaxed from parallel spins. With the full k-points, and relaxed only where that promised a gain, the best other state lies 3.5 meV per Mn higher. The list leaves out further states, from +3.9 up."]}}